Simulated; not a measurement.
{"formula": "Ca3Pu2MoN6", "space_group": "C2/m", "property": "magnetic ground state among collinear orders", "method": {"name": "r²SCAN", "program": "dft", "known_error": "On compounds of Ce, Yb and the actinides in our tests, it told rightly whether a magnet has a net moment or is an antiferromagnet in 29 of 41, and gave moments to 30 of 43 that have no magnetic order."}, "notes": ["The moments are spins alone, and a site's is that within a sphere whose radius is about 0.4 of its atom's shortest bond.", "A label such as N1 counts that element's sites, in the structure's order.", "The values with spin–orbit coupling rest on a further run, with no atom moved and the spins started along c. All the others leave it out. A small change in an actinide's spin doesn't show that the coupling matters little.", "A partly filled 5f shell has several states in r²SCAN, and a calculation can end in one that is up to 0.1 eV per atom above the lowest, with another gap and another ranking of the magnetic orders. In our tests, r²SCAN's volumes for metals with moments on plutonium ran from 6% too small to 10% too large.", "The moments on plutonium are the spins alone, without the orbital moment, which opposes the spin and is usually as large or larger. The real moments on plutonium, and their order, may be quite different, and in many such metals they vanish.", "DFT can miss strong correlation in the 5f bands of plutonium, so the real states at the Fermi level may be quite different.", "r²SCAN can give a metal moments that are too large, or that the real one lacks, and can choose the wrong order."], "caution": "Some of these results are doubtful; see the notes after them.", "values": {"magnetic_order": "antiferromagnetic", "kind_of_order_is_decided_in_this_method": true, "net_moment_μB_per_formula_unit": 0.0, "site_moments_μB": {"Pu": [3.83, -3.83], "Mo": [0.79, -0.79], "N1": [0.09, -0.09], "N2": [0.09, -0.09]}, "with_spin_orbit": {"sizes_of_spin_moments_μB": {"Pu": 3.62, "Mo": 0.87}}, "without_it_on_the_same_k_points": {"sizes_of_spin_moments_μB": {"Pu": 3.83, "Mo": 0.79}}, "list_of_orders": [{"order": "the ground state's order (spins opposed in none of the Mo–Pu pairs at 3.38 Å, none of the Pu–Pu pairs at 3.38 Å, none at 5.84 Å, none at 5.86 Å and all at 5.91 Å)", "energy_meV_per_magnetic_atom": -12.4}, {"order": "parallel spins", "energy_meV_per_magnetic_atom": 0}, {"order": "spins opposed in 2/3 of the Mo–Pu pairs at 3.38 Å, 2/3 of the Pu–Pu pairs at 3.38 Å, all at 5.84 Å, none at 5.86 Å and all at 5.91 Å (0.2 μB on Mo)", "energy_meV_per_magnetic_atom": 4.9}]}, "structure": {"cell": {"a": 5.864, "b": 10.103, "c": 5.912, "beta": 108.82}, "sites": [["Ca", "2a", 0, 0, 0], ["Ca", "4g", 0, 0.3372, 0], ["Pu", "4h", 0, 0.1667, 0.5], ["Mo", "2d", 0, 0.5, 0.5], ["N", "4i", 0.2661, 0, 0.716], ["N", "8j", 0.2306, 0.342, 0.7175]], "relaxed_in": "r²SCAN", "starting_structure": "a calculated one from the Alexandria database"}, "ground_state": {"method": "r²SCAN", "program": "dft", "energy_above_hull_meV_per_atom": 74}, "notes_on_the_results": {"notes": ["By their coarse meshes of k-points, the list's energies can be several meV off.", "Spins are parallel out to 5.86 Å, and opposed in all of the Mo–Mo pairs at 5.91 Å and in all of the Pu–Pu pairs at 5.91 Å. The spins form alternating (001) layers, 5.6 Å apart.", "This is the lowest state found from 13 collinear starts. The list's distances and energies, per Pu or Mo atom, are from rougher runs with fewer k-points, on the structure relaxed from parallel spins. With the full k-points, and relaxed only where that promised a gain, this state lies 12.6 meV per Pu or Mo atom below parallel spins. Relaxing this order promised next to no gain, so its structure is the one to which the parallel start relaxed. The list leaves out further states, from +9.0 up.", "Spin–orbit coupling takes the ground state's density of states at the Fermi level from 0.28 to 0.48 per eV per atom."]}}